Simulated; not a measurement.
{"formula": "GaAl3N4", "space_group": "Pm", "property": "Pockels effect", "method": {"name": "r²SCAN perturbation theory for χ⁽²⁾, the Raman tensors, the Born charges and the vibrations at Γ, in a clamped cell at 0 K and at low optical frequency", "program": "The DFT code for χ⁽²⁾, the Raman tensors and the refractive indices, 0.2.0 for the vibrations, the Born charges and the clamped permittivity, and 0.2.0 for the crystal's structure, with our own scripts for combining those by Veithen, Gonze and Ghosez's formula", "known_error": "In our tests on ten bulk crystals with gaps over 1.5 eV in r²SCAN, a main entry was typically 16% from the measured one and 0.6 to 1.3 times it, but three or four times off against films of AlN and GaN, and other entries were rougher."}, "notes": ["r is in Voigt's notation, with x, y and z along a, b and c. Symmetry gives the entries that aren't listed, and all change sign in the inverted crystal.", "Each largest value is over all polarisations of the light and directions of the field. The field's sense, which isn't given, is the one that makes r positive, and its parts' signs follow that.", "A field E changes the refractive index n by −n³rE/2.", "The electrons' and the ions' parts are given for the six largest entries only.", "The remaining notes are on the crystal's structure and ground state.", "The gap in r²SCAN is typically 20 to 30% too narrow, by our tests."], "values": {"largest_r_pm_per_V": 1.68, "largest_n3r_pm_per_V": 16.6, "largest_n3r_over_the_permittivity_along_the_field_pm_per_V": 1.78, "of_the_largest_r": {"light_polarised": "along a", "field": "along a", "electrons_part_pm_per_V": 0.31, "ions_part_pm_per_V": 1.37, "clamped_permittivity_along_the_field": 9.37, "vibrations_that_give_most": [{"frequency_cm-1": 605, "part_pm_per_V": 1.03, "kinetic_energy": "62% on N and 37% on Al"}]}, "r_pm_per_V": {"r11": 1.68, "r31": -0.61, "r21": -0.6, "r62": -0.38, "r53": -0.37, "r23": 0.17, "r42": 0.14, "r33": -0.11, "r51": 0.02, "r13": 0.02}, "electrons_parts_pm_per_V": {"r11": 0.31, "r31": 0.1, "r21": 0.08, "r62": 0.08, "r53": 0.09, "r23": 0.14}, "ions_parts_pm_per_V": {"r11": 1.37, "r31": -0.71, "r21": -0.68, "r62": -0.46, "r53": -0.46, "r23": 0.04}, "refractive_indices_for_light_polarised": {"along b": 2.108, "along c": 2.109, "along a": 2.147}}, "structure": {"cell": {"a": 5.038, "b": 3.125, "c": 5.41, "beta": 90.04}, "sites": [["Ga", "1a", 0, 0, 0], ["Al", "1a", 0.4985, 0, 0.3346], ["Al", "1b", 0.4988, 0.5, 0.8313], ["Al", "1b", 0.9993, 0.5, 0.4989], ["N", "1a", 0.3889, 0, 0.9999], ["N", "1a", 0.8762, 0, 0.3403], ["N", "1b", 0.3769, 0.5, 0.4991], ["N", "1b", 0.8742, 0.5, 0.8255]], "relaxed_in": "r²SCAN", "starting_structure": "a calculated one from the Materials Project"}, "ground_state": {"method": "r²SCAN", "program": "dft", "energy_above_hull_meV_per_atom": 4, "magnetic_order": "none"}, "notes_on_the_results": {"notes": ["The electrons' response keeps r²SCAN's own gap, which is about 4.2 eV on its k-mesh, though a mesh can miss the band edges. The cell is clamped, as above its acoustic resonances, so the part that a piezoelectric strain adds is left out.", "The product n³r is largest for about the same light and field as r.", "The ratio of n³r to the clamped permittivity along the field is largest for about the same light and field as r.", "The structure was relaxed with older ones. The vibrations and the Born charges have the older ones too."]}, "run_times": {"this_property": ["r²SCAN DFPT Γ-point phonons, permittivity and Born charges with their ground state (8 atoms, 108 k-points, 192-point k-mesh for the field's response in a reduced basis): 58 s on 16 vCPUs (AMD EPYC).", "r²SCAN DFPT Raman tensors and χ⁽²⁾ with their ground state (8 atoms, 45 k-points, further k-points of its own for the field's response): 31 s on 16 vCPUs (Intel Xeon).", "Together these used 24 vCPU-minutes."]}}